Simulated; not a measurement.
{"formula": "Y2WO6", "space_group": "P2_12_12_1", "property": "piezoelectric response", "method": {"name": "r²SCAN, from the Berry phases and stresses of strained cells, the Born charges and the vibrations at Γ, at 0 K", "program": "dft", "known_error": "In our tests of r²SCAN on three crystals like wurtzite, d₃₃ was 2 to 20% from the measured one, and a soft crystal's coefficients, or those whose electrons' and atoms' parts largely cancel, can be much further off."}, "notes": ["The coefficients are the independent ones of one domain, in Voigt's notation, with x along a and y in the plane of a and b. e is for a held strain, and d for a free crystal. Both change sign in the inverted crystal.", "The values leave out spin–orbit coupling.", "The remaining notes are on the crystal's structure and ground state.", "A real form can lie above another if it is made at high pressure or temperature. DFT can also misrank two forms, as r²SCAN puts rutile above anatase, and hcp Co above bcc.", "In a wide-gap oxide of Ti, V, Nb, Ta, Mo or W, the gap in r²SCAN is typically 0 to 15% below the measured edge of absorption, by our tests."], "caution": "Some of these results are doubtful; see the notes after them.", "values": {"largest_longitudinal_e_C_per_m2": null, "largest_longitudinal_d_pC_per_N": null, "largest_shear_d_pC_per_N": null, "size_of_hydrostatic_d_pC_per_N": null, "largest_longitudinal_g_mV_m_per_N": null, "largest_thickness_coupling_k2_percent": null, "largest_shear_thickness_coupling_k2_percent": null, "largest_clamped_film_e31f_C_per_m2": null, "largest_harvesting_figure_GPa": null, "e_C_per_m2": null, "d_pC_per_N": null}, "structure": {"cell": {"a": 5.231, "b": 8.58, "c": 20.807}, "sites": [["Y", "4a", 0.0083, 0.2478, 0.3006], ["Y", "4a", 0.0397, 0.7447, 0.932], ["Y", "4a", 0.0426, 0.0859, 0.0652], ["Y", "4a", 0.0886, 0.1041, 0.8347], ["W", "4a", 0.0142, 0.4773, 0.811], ["W", "4a", 0.0674, 0.4812, 0.0569], ["O", "4a", 0.1228, 0.8266, 0.6331], ["O", "4a", 0.1025, 0.8171, 0.4014], ["O", "4a", 0.179, 0.6218, 0.753], ["O", "4a", 0.1786, 0.1092, 0.3804], ["O", "4a", 0.1851, 0.0456, 0.502], ["O", "4a", 0.2074, 0.4517, 0.6212], ["O", "4a", 0.2139, 0.3793, 0.5025], ["O", "4a", 0.2081, 0.1263, 0.6407], ["O", "4a", 0.2262, 0.3181, 0.7784], ["O", "4a", 0.2407, 0.3249, 0.016], ["O", "4a", 0.2279, 0.4455, 0.3711], ["O", "4a", 0.2456, 0.0283, 0.2503]], "relaxed_in": "r²SCAN", "starting_structure": "a measured one from the Crystallography Open Database"}, "ground_state": {"method": "r²SCAN", "program": "dft", "energy_above_hull_meV_per_atom": 25, "magnetic_order": "none"}, "notes_on_the_results": {"notes": ["The numbers that follow are only as calculated, and are too unsure to count as results. A small error in the forces would change the coefficients e by more than a quarter, mostly through the vibration at 56 cm⁻¹. That vibration's kinetic energy is 62% Y, 20% W and 18% O.", "Piezoelectric stress coefficients, with x along a and y in the plane of a and b: e₁₄ = −0.11, e₂₅ = 0.25 and e₃₆ = 0.28 C/m². Strain coefficients, for a free crystal, as calculated but too unsure to count: d₁₄ = −2.5, d₂₅ = 4.5 and d₃₆ = 15.2 pC/N.", "Elastic constants, with the atoms free and no field: C₁₁ = 250, C₁₂ = 80.7, C₁₃ = 100, C₂₂ = 157, C₂₃ = 76.4, C₃₃ = 230, C₄₄ = 45.8, C₅₅ = 55.9 and C₆₆ = 18.7 GPa.", "The longitudinal e is largest in size along (x, y, z) = (0.58, 0.58, 0.58), at +0.16 C/m². Of that, −0.08 comes from the electrons with the atoms held, and +0.24 from the atoms' shifts, to which the vibration at 56 cm⁻¹ (62% Y, 20% W and 18% O, by kinetic energy) gives +0.30.", "A plate's most nearly longitudinal thickness vibration has a coupling k² of up to 0.1%, with the plate's normal along (x, y, z) = (0.56, 0.66, 0.51). Along it, the static permittivity with the cell held is 22.8, and the stiffness against stretching is 172 GPa. A shear thickness vibration's k² is too unsure to count as a result, since a small error in the forces would change it by more than a quarter.", "In a film that its substrate holds in the plane, the transverse coefficient e₃₁,f, which is the charge on its faces for a stretch in the plane, is up to 0.39 C/m² in size, with the film's normal along (x, y, z) = (0.46, 0.57, 0.68). With that normal, e₃₁,f is −0.39 C/m² for a stretch along (x, y, z) = (0.86, −0.48, −0.18), against +0.01 for one across that. Of the −0.39, +0.15 comes from the electrons with the atoms held, and −0.54 from the atoms' shifts, to which the vibration at 56 cm⁻¹ (62% Y, 20% W and 18% O, by kinetic energy) gives −0.76. The harvesting figure e₃₁,f²/ε is up to 0.73 GPa, with the normal along (x, y, z) = (0.42, 0.77, 0.48), where e₃₁,f is 0.37 C/m² in size and the film's relative permittivity is 21.5.", "The strain coefficients d are too unsure to count one by one, since together they would change by more than a quarter with C₁₁, C₂₂, … C₆₆ each 1 GPa stiffer and the vibrations stiffer by their likely error. Most of that change comes from the vibrations, the lowest of which is at 35 cm⁻¹. So stiffened, the largest longitudinal d would be 1.7 pC/N, a plate's largest voltage coefficient g would be 8.6 mV m/N and the largest shear coefficient would be 7.7 pC/N. The crystal isn't polar, so an equal pressure on all sides gives no polarisation.", "Those oversensitive figures came out as follows: the shear k² 1.1%, the largest longitudinal d 3.3 pC/N, a plate's largest g 15.9 mV m/N and the largest shear coefficient 15.2 pC/N.", "The remaining notes are on the crystal's structure and ground state.", "The crystal lies 25 meV per atom above another structure of this formula, one from the Materials Project in space group P2/c."]}, "run_times": {"this_property": ["r²SCAN DFPT Γ-point phonons, permittivity and Born charges with their ground state (72 atoms, 12 k-points, further k-points of its own for the field's response): 19 min on 16 vCPUs (AMD EPYC).", "r²SCAN single point with Berry-phase polarisation, 7 runs (72 atoms, 30 k-points): 38 to 54 s each on 16 vCPUs (AMD EPYC), summing to 5.3 min.", "Together these used 6.5 vCPU-hours."]}}